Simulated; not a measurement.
{"formula": "TiNi", "space_group": "Pm-3m", "property": "a calculation that gave no result", "of": "the elastic constants, and the bulk, shear and Young's moduli, in HSE06", "method": {"name": "small strains in HSE06, starting from the crystal as relaxed in HSE06+D3", "program": "dft", "in_general": "The crystal is relaxed in HSE06, with D3 dispersion if its ground state is in HSE06+D3 or has layers, chains or molecules, and strained slightly along each independent direction, in its magnetic order. Each cell's atoms are relaxed on a coarse k-mesh, and r²SCAN's change of stress on a fine one corrects for that, except in magnetic, correlated or nearly gapless insulators. The moduli are Hill's means at 0 K. The DFT code relaxes the crystal and each strained cell's atoms, and gives the stresses. Our own scripts combine them and fit the constants."}, "notes": ["Its times may leave out other runs that it had begun."], "structure": {"cell": {"a": 2.969}, "sites": [["Ti", "1a", 0, 0, 0], ["Ni", "1b", 0.5, 0.5, 0.5]], "relaxed_in": "HSE06+D3", "starting_structure": "a calculated one from the Materials Project"}, "notes_on_the_results": {"notes": ["The electrons did not reach self-consistency."]}, "run_times": {"this_calculation": ["HSE06+D3 relaxation in a fixed cell for the elastic constants, with its SCF unconverged, 3 runs (2 atoms, 13×13×13 k-mesh, spin-polarised): 27 to 58 s each on 16 vCPUs, summing to 2.0 min."]}}